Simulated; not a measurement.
{"formula": "Co2VGa", "space_group": "Fm-3m", "property": "relaxed structure and ground state", "method": {"name": "rVV10", "program": "VASP 6.6.1", "in_general": "The crystal is relaxed with density functional theory in VASP, a plane-wave PAW code, using rVV10, a nonlocal van der Waals functional, with spin. DFT starts from a learned potential's guess (PET-MAD or PET-OMat) where that lies near the starting structure, and from the starting structure too where the guess goes far. A few collinear magnetic orders are tried wherever a moment survives, and the relaxation keeps the starting symmetry unless such an order lowers it. All this is at 0 K, for perfectly ordered crystals, without zero-point energy, spin–orbit coupling or a Hubbard U. VASP gives the energies, forces and stresses, and our own optimiser moves the atoms and the cell, with the stress corrected for the finite cutoff.", "caveats": ["This functional's exchange is a GGA's, which makes a magnetic insulator's gap far too narrow, or closes it. In our test rev-vdW-DF2 gave NiCl₂ 1.0 eV, where HSE06 gave 4.2."]}, "notes": ["This functional's exchange is a GGA's, which makes a magnetic insulator's gap far too narrow, or closes it. In our test rev-vdW-DF2 gave NiCl₂ 1.0 eV, where HSE06 gave 4.2."], "values": {"volume_Å3_per_atom": 12.12, "density_g_per_cm3": 8.17, "formation_energy_eV_per_atom": -0.281, "band_gap_eV": 0.0, "magnetic_order": "ferromagnetic", "net_spin_moment_μB_per_formula_unit": 2.0, "largest_atomic_spin_moment_μB": 0.94}, "structure": {"cell": {"a": 5.788}, "sites": [["Co", "8c", 0.25, 0.25, 0.25], ["V", "4a", 0, 0, 0], ["Ga", "4b", 0.5, 0.5, 0.5]], "relaxed_in": "rVV10", "starting_structure": "a measured one from the Crystallography Open Database", "before_relaxation": {"space_group": "Fm-3m", "cell": {"a": 5.782}, "sites": [["Co", "8c", 0.25, 0.25, 0.25], ["V", "4a", 0, 0, 0], ["Ga", "4b", 0.5, 0.5, 0.5]]}}, "measured": ["Measured at an unlisted temperature: a = 5.782 Å (Dopovidi Akademii Nauk Ukrains'koi RSR, page 1329, 1962; COD 1524871). The relaxed volume is 0.3% larger."], "notes_on_the_results": {"notes": ["Relaxed Co₂VGa: space group Fm-3m, 4 atoms in the primitive cell, 12.12 Å³ per atom, 8.17 g/cm³", "Neighbours: Co has 4 Ga at 2.51 Å, 4 V at 2.51 Å and 6 Co at 2.89 Å. V has 8 Co at 2.51 Å and 6 Ga at 2.89 Å. Ga has 8 Co at 2.51 Å and 6 V at 2.89 Å.", "Formation energy: −0.281 eV per atom, from ferromagnetic hcp Co (space group P6_3/mmc), bcc V (space group Im-3m) and α-Ga (space group Cmce).", "Magnetism: ferromagnetic, with a net moment of 2.00 μB per formula unit (μ₀M = 0.481 T). The moments within atomic spheres, whose radii are about 0.4 of each atom's shortest bond and so grow with it, are Co 0.94, V 0.21 μB.", "This is the lowest state found from eight collinear starts. On the structure relaxed from parallel spins, rougher runs with fewer k-points give the states these energies in meV per Co, by the share of Co–Co pairs that are opposed: parallel, 0; 1/6 at 2.89 Å, +49; 2/3 at 2.89 Å, +80; half at 2.89 Å, +82. With each relaxed and with the full k-points, the best other state of short period lies 78 meV per Co higher. An order that turns over less often, as with two layers up and two down, or unevenly, as with one spin in four, lies closer to parallel spins, at +49 meV per Co in the rougher runs, but isn't counted as the best other state. The list leaves out further states, from +83 up.", "Band gap (rVV10): none, so it is a metal. The density of states at the Fermi level, averaged over about 0.1 eV, is 0.41 per eV per atom. Its spin polarisation is 99%, in favour of the majority spin. It is on the verge of being a half-metal, and isn't counted as one: the minority spin has a gap of 0.23 eV, with the Fermi level within 0.05 eV of its upper edge."]}, "run_times": {"this_calculation": ["VASP, rVV10 single point, 9 runs: from 28 s (4 atoms, 5×5×5 k-mesh, spin-polarised, light settings) to 3.9 min (8 atoms, 490 k-points, spin-polarised) on 16 vCPUs (AMD EPYC), summing to 16 min.", "VASP, rVV10 single point (16 atoms, 128 k-points, spin-polarised, light settings): 5.0 min on 32 vCPUs (AMD EPYC).", "The learned potential PET-OMat, finite-difference Hessian to precondition DFT's relaxation, 7 runs: from 10 s (4 atoms) to 14 s (8 atoms) on 4 vCPUs (AMD EPYC), summing to 83 s.", "VASP, rVV10 relaxation, 7 runs: from 87 s (4 atoms, 432 k-points, 3 steps) to 17 min (8 atoms, 192 k-points, spin-polarised, 11 steps) on 16 vCPUs (AMD EPYC), summing to 46 min.", "VASP, rVV10 single point with band energies (4 atoms, 13×13×13 k-mesh, bands at 113 k-points, spin-polarised): 2.4 min on 16 vCPUs (AMD EPYC).", "Together these used 20 vCPU-hours."]}}